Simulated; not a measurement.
{"formula": "Ca2Pd5Zn2Sb", "space_group": "P4/mbm", "property": "orbital make-up of the electronic states", "method": {"name": "r²SCAN, with Löwdin's projections of the states", "program": "our DFT code", "known_error": "In our tests on 61 crystals, our DFT code and VASP agreed within 0.05 eV on a centre and 1 point on a share nine times in ten, but another choice of orbitals often changes a share by 10 to 60% of itself, and typically moves a centre by 0.1 eV, or by 0.3 for an early metal's d and 0.7 for a metal's p."}, "notes": ["Our DFT code projects the states on free atoms' orbitals, made orthogonal by Löwdin's method, and our own script averages over energy, so counts and shares are approximate.", "A shell's centre is the mean energy of the middle 80% of its filled states, over all its element's atoms, and its marks are the means around their 10% and 90% points. Its count includes its share of the bonds, so a formally empty shell has one too.", "In our tests against measurement (in arXiv:1505.05245 and arXiv:2007.11150), r²SCAN put the d states of Zn and Cd 1.6 to 3.2 eV too high.", "Energies are from the Fermi level, and states are counted down to −12 eV, or −17 for Zn 3d, Sb 5s and Sb 5p. A shell may have gaps between its marks, so its centre is a mean and needn't be a level. Weight in a distant band can pull a mark far out, and the centre too.", "Densities of states are of both spins, and are converged to about 5%, except beside narrow peaks and in dips. Those at the Fermi level are averaged over about 0.1 eV, so beside a steep edge they take in its tail.", "The empty d shell of Ca is projected on for the shares, and not for the counts.", "The d shell of Ca is wide enough to take in part of the neighbours' states, so its weight at the Fermi level can be too high.", "These states are calculated without spin–orbit coupling, which would split Sb 5p."], "caution": "Some of these results are doubtful; see the notes after them.", "structure": {"cell": {"a": 9.782, "c": 3.746}, "sites": [["Ca", "4g", 0.1769, 0.6769, 0], ["Pd", "2c", 0, 0.5, 0.5], ["Pd", "8j", 0.0686, 0.2087, 0.5], ["Zn", "4g", 0.3807, 0.8807, 0], ["Sb", "2a", 0, 0, 0]], "relaxed_in": "r²SCAN", "starting_structure": "a calculated one from the Alexandria database"}, "values": {"filled_shells": {"Pd 4d": {"electrons_per_atom": 9.6, "centre_eV": -3.27, "lower_mark_eV": -4.8, "upper_mark_eV": -2.1}, "Zn 3d": {"electrons_per_atom": 10.0, "centre_eV": -7.76, "lower_mark_eV": -7.9, "upper_mark_eV": -7.3}, "Sb 5s": {"electrons_per_atom": 1.7, "centre_eV": -9.79, "lower_mark_eV": -11.0, "upper_mark_eV": -2.8}, "Sb 5p": {"electrons_per_atom": 3.7, "centre_eV": -3.65, "lower_mark_eV": -5.8, "upper_mark_eV": -0.8}}, "states_at_the_fermi_level_per_eV_per_atom": 0.23, "mean_states_per_eV_per_atom_in_ranges_from_the_fermi_level": {"−1.5 to 0 eV": 0.3, "−0.3 to 0 eV": 0.17, "0 to 0.3 eV": 0.35, "0 to 1.5 eV": 0.42}, "shares_at_the_fermi_level_percent": {"Pd 4d": 22, "Ca 3d": 14, "Sb 5p": 12, "Sb 5s": 3, "Zn 3d": 1, "the rest": 48}, "states_at_the_fermi_level_per_eV_per_atom_of_its_element": {"Ca 3d": 0.17, "Pd 4d": 0.1, "Zn 3d": 0.008, "Sb 5s": 0.076, "Sb 5p": 0.27}}, "ground_state": {"method": "r²SCAN", "program": "our DFT code", "energy_above_hull_meV_per_atom": 65, "magnetic_order": "none"}, "notes_on_the_results": {"notes": ["Within 1.5 eV of the Fermi level the density of states, per eV and atom and averaged over about 0.1 eV, is highest (0.57) at the upper end of that range. Within 1.5 eV of the Fermi level it is lowest (0.16) at −0.15 eV.", "The rest of the states lies in shells that aren't named, such as most elements' outer s, or in no orbital, as between the atoms. At the Fermi level it is so large that the named shells are a poor description. Most metals' empty p shells aren't projected on, so their neighbours' counts and shares take in part of that weight."]}, "run_times": {"this_property": ["Our DFT code, r²SCAN single point with density of states, 2 runs (20 atoms, 160 k-points, 882-point k-mesh for the density of states): 73 to 98 s each on 16 vCPUs (Intel Xeon).", "Of these, the runs added for the analysis of the shells (methods run: r²SCAN) used 26 vCPU-minutes.", "Of these, the runs added for the analysis of the Fermi level (methods run: r²SCAN) used 19 vCPU-minutes.", "A calculation may also rest on runs that weren't added for it."]}}